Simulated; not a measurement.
{"material": "amorphous HfSiO₄", "defect": "Cr in place of Hf", "method": "These results are calculated by density functional theory, in the hybrid HSE06 unless a key names another functional. The film is modelled by 6 periodic cells, with no surface, which were chosen from 8 for a low energy, a wide gap and few dangling bonds. First the learned potential PET-MAD-S 1.6 quenched them from the melt at about 70 K/ps, with springs to keep hot anions from pairing. r²SCAN then aged each by keeping whichever of over 100 local disturbances lowered it, and r²SCAN+rVV10 relaxed it to zero stress. Plain r²SCAN then relaxed its atoms once more. Each site is a random Hf atom of a cell. The film only relaxes about the defect, and isn't melted or annealed with it, so an impurity that was there during growth may be bonded otherwise. Our plane-wave PAW DFT code relaxed each charge at fixed volume and spin, first in r²SCAN (500 eV) from distorted starts and from the neighbouring charges' structures, and then in HSE06 (450 eV) from the best of those, and at some sites also from the bond that two holes make in the cell with nothing added, at Γ. Spin–orbit coupling and zero-point motion are left out. Charged cells have Kumagai and Oba's correction, and vertical levels that of Gake et al., both in our own code, with the film's dielectric constants from perturbation theory in r²SCAN, at Γ in one to three of its cells. A carrier that is trapped away from the defect gets a point charge of its own, even in a neutral cell. Where such a neutral has one pair and no spin, the defect's point charge is shifted by the dipole of the ions' moves. With a distant carrier the correction is rough, and can be off by more than the error stated below.", "known_error": "In our tests, mostly on vacancies, H and main-group guests in oxides and nitrides, a site's thermodynamic level in HSE06 moved by 0.05 eV in VASP at the same structures (root mean square), by 0.2 in a cell four times as large, and by 0.2 with 60% more starts, which moved a mean of six sites by 0.1. Most hardly moved, and a few by 1 eV or more. Those starts moved HSE06's vertical levels by 0.4 eV, and formation energies in both HSE06 and r²SCAN by 0.2, apart from two sites in Si₃N₄. Where we compared them, HSE06's gaps of such cells lay from about 1.5 eV under measured ones (SiO₂ and AlN) to about 1 over (Nb₂O₅), so whether a level near an edge is in a real film's gap isn't settled.", "check_against_measurements": "In HSE06, eleven vertical levels in amorphous oxides were 0.9 eV from measured absorption, photoemission and detrapping energies (root mean square), which misses our bar of 0.6, though an absorption also has the attraction that these leave out. The error in a change was 1.2 eV, against 2.1 for predicting none. HSE06's thermodynamic levels in two silicate glasses failed against redox potentials in melts: under 80% of pairs were in order, and changes were worse than predicting none. A melt compensates each charge and these cells don't, and the errors follow the defect's charge, by about 1 eV for each unit.", "definitions": "A level is the Fermi level at which two relaxed charges are equal in energy, whatever barrier lies between them. A vertical level keeps the atoms of its first charge, and has no attraction between electron and hole. Each method's edges are its own highest filled and lowest empty levels of the same cell with nothing added. They can be tail states, and they and the film's own traps can lie on the miscoordinated atoms that a fast quench leaves. U is the level at which a charge gains an electron less that at which it loses one. It is given only at sites where every carrier is on or beside the defect, and the spin on the Cr changes in both steps with no bond between anions made or broken, so its mean needn't be the difference of the mean levels. A carrier counts as spread if under about half of it lies in a sphere of 15 atoms' volume. So small a cell can't hold a shallow, hydrogen-like state. A state with no unpaired electron is spin-restricted. Some vertical levels' final states were also tried with two unpaired electrons, of parallel or opposed spins, and the lowest that is on or beside the defect counts. Each method has its own state of each charge, which is the lowest that it found before any correction, except that one with a spread carrier has to be 0.7 eV lower to count, and one with a carrier trapped elsewhere 0.5 eV. Charges that weren't tried can be lower, as the film itself can trap further carriers. A bond is any contact within 0.45 Å of the covalent radii's sum that no third atom bridges at over 80°. But two cations, or two anions, that have two N or O neighbours in common count as bonded only if they share a filled orbital near the gap. Formation energies have the Fermi level at the method's own valence edge, and exchange atoms with bcc Cr and hcp Hf. They leave out what the glass itself gained, where undoing the defect shows a gain. If the Cr held all the change, its formal valence would be the charge plus 4. An atom's spin or share is that in its Voronoi cell. Where a state lists contacts between the film's cations, two that have an N or O neighbour in common appear only if they share a filled orbital near the gap. A real bond can be missing from that list.", "charges_tried": ["+2", "+1", "0", "−1", "−2"], "site": "4 of 6", "place_angstrom": [9.27, 8.8, 1.05], "bonds_of_the_Hf_that_was_there_in_r2scan": "O at 1.95, O at 1.95, O at 1.97, O at 2.07, O at 2.15 Å", "the_host_cells_atoms_by_number_of_bonds_in_r2scan": {"Hf": {"5": 4, "6": 9, "7": 5}, "O": {"2": 37, "3": 33, "4": 2}, "Si": {"4": 18}}, "structure_before_relaxing_made_from_the_r2scan_host": {"lattice_angstrom": [[11.671, 0.136, -0.065], [0.136, 11.793, 0.113], [-0.066, 0.114, 11.023]], "positions_angstrom": {"Hf1": [11.41, 11.2, 8.56], "Hf2": [4.65, 9.94, 5.41], "Hf3": [6.62, 8.73, 2.95], "Hf4": [5.67, 0.86, 3.98], "Hf5": [10.23, 3.2, 1.16], "Hf6": [3.83, 8.27, 1.97], "Hf7": [5.29, 6.45, 5.55], "Hf8": [5.61, 5.52, 9.22], "Hf9": [6.31, 8.98, 8.08], "Hf10": [10.28, 2.3, 8.36], "Hf11": [6.39, 11.01, 0.47], "Hf12": [8.24, 10.66, 5.15], "Hf13": [5.71, 2.35, 0.66], "Hf14": [7.97, 11.83, 8.65], "Hf15": [9.15, 7.39, 5.7], "Hf16": [7.79, 4.68, 6.71], "Hf17": [9.25, 2.15, 4.93], "O18": [7.54, 10.64, 6.95], "O19": [0.67, 1.09, 8.43], "O20": [11.48, 3.58, 7.49], "O21": [1.17, 6.86, 9.68], "O22": [1.81, 2.32, 6.34], "O23": [0.93, 4.69, 5.54], "O24": [10.71, 7.82, 8.32], "O25": [3.38, 10.98, 4.02], "O26": [9.76, 3.53, 10.1], "O27": [8.96, 8.13, 10.3], "O28": [9.8, 1.26, 1.34], "O29": [9.29, 5.88, 3.7], "O30": [0.27, 10.84, 6.74], "O31": [4.72, 10.29, 7.57], "O32": [9.98, 5.2, 1.3], "O33": [6.14, 0.87, 2.03], "O34": [3.28, 0.73, 7.89], "O35": [2.2, 9.01, 2.75], "O36": [5.1, 0.8, 10.74], "O37": [0.75, 9.47, 9.25], "O38": [7.55, 3.04, 0.27], "O39": [1.28, 7.79, 7.23], "O40": [2.63, 3.85, 2.88], "O41": [7.49, 4.55, 8.91], "O42": [5.82, 8.44, 6.19], "O43": [0.48, 3.04, 1.47], "O44": [7.77, 3.82, 4.8], "O45": [8.24, 8.19, 7.69], "O46": [6.71, 10.28, 9.63], "O47": [8.19, 11.91, 10.83], "O48": [2.85, 3.02, 0.34], "O49": [10.01, 11.86, 4.85], "O50": [3.21, 7.4, 0.32], "O51": [4.95, 3.49, 9.88], "O52": [6.02, 0.78, 8.04], "O53": [11.15, 2.63, 5.03], "O54": [9.58, 10.19, 8.83], "O55": [1.72, 5.28, 0.78], "O56": [2.62, 9.2, 5.48], "O57": [9.0, 2.96, 6.75], "O58": [11.02, 7.04, 5.2], "O59": [4.76, 8.36, 3.94], "O60": [8.16, 2.05, 8.95], "O61": [5.77, 5.23, 7.15], "O62": [3.35, 5.34, 9.81], "O63": [4.64, 2.51, 4.15], "O64": [10.49, 0.72, 9.95], "O65": [5.55, 7.44, 8.97], "O66": [5.17, 9.63, 1.46], "O67": [9.67, 0.57, 7.51], "O68": [6.45, 5.68, 0.0], "O69": [5.45, 6.95, 2.13], "O70": [7.2, 4.95, 2.42], "O71": [1.85, 6.92, 4.72], "O72": [10.32, 10.45, 0.78], "O73": [4.59, 5.15, 4.21], "O74": [0.56, 10.4, 4.23], "O75": [7.75, 9.99, 1.79], "O76": [9.26, 3.27, 3.03], "O77": [0.17, 5.55, 3.18], "O78": [9.28, 5.81, 6.89], "O79": [6.27, 10.54, 4.17], "O80": [7.31, 6.32, 5.37], "O81": [7.77, 7.42, 1.72], "O82": [2.49, 3.04, 8.75], "O83": [10.49, 7.73, 2.14], "O84": [10.0, 9.55, 5.61], "O85": [8.04, 8.71, 4.37], "O86": [7.51, 0.94, 4.7], "O87": [4.97, 3.69, 1.9], "O88": [4.8, 0.22, 5.76], "O89": [3.67, 6.99, 6.59], "Si90": [9.37, 8.56, 8.81], "Si91": [6.72, 6.18, 1.47], "Si92": [3.33, 3.66, 9.94], "Si93": [0.61, 7.98, 8.66], "Si94": [10.43, 6.18, 2.49], "Si95": [9.82, 11.92, 0.34], "Si96": [11.12, 10.73, 5.34], "Si97": [4.7, 0.16, 7.4], "Si98": [4.22, 3.85, 3.33], "Si99": [2.11, 9.98, 4.02], "Si100": [0.49, 3.26, 6.1], "Si101": [2.05, 1.76, 7.84], "Si102": [0.53, 5.99, 4.7], "Si103": [2.3, 6.34, 10.68], "Si104": [8.12, 3.38, 9.85], "Si105": [1.89, 3.8, 1.45], "Si106": [8.33, 4.56, 3.47], "Si107": [2.34, 7.66, 6.06], "Cr108": [9.27, 8.8, 1.05]}}, "gap_in_hse06_ev": 5.93, "gap_in_r2scan_ev": 4.77, "levels": [{"charges": "+2/+1", "above_valence_edge_in_hse06_ev": 1.22, "below_conduction_edge_in_hse06_ev": 4.72, "above_valence_edge_in_r2scan_ev": -0.33, "notes_on_hse06": ["Here a carrier lies mainly on the film's atoms beyond the defect's first neighbours at charge +2, in a trap that the film has anyway or that the defect made."]}, {"charges": "+1/0", "above_valence_edge_in_hse06_ev": 0.82, "below_conduction_edge_in_hse06_ev": 5.11, "above_valence_edge_in_r2scan_ev": 0.57}, {"charges": "0/−1", "above_valence_edge_in_hse06_ev": 2.88, "below_conduction_edge_in_hse06_ev": 3.05, "above_valence_edge_in_r2scan_ev": 2.48}, {"charges": "−1/−2", "above_valence_edge_in_hse06_ev": 4.77, "below_conduction_edge_in_hse06_ev": 1.17, "above_valence_edge_in_r2scan_ev": 4.21}, {"charges": "+2/0", "above_valence_edge_in_hse06_ev": 1.02, "below_conduction_edge_in_hse06_ev": 4.91, "above_valence_edge_in_r2scan_ev": 0.12, "notes_on_hse06": ["Here a carrier lies mainly on the film's atoms beyond the defect's first neighbours at charge +2, in a trap that the film has anyway or that the defect made."]}], "vertical_levels": [{"from_charge": "+1", "to_charge": "0", "above_valence_edge_in_hse06_ev": 1.96, "below_conduction_edge_in_hse06_ev": 3.98}, {"from_charge": "0", "to_charge": "+1", "above_valence_edge_in_hse06_ev": -0.25, "below_conduction_edge_in_hse06_ev": 6.18, "notes_on_hse06": ["Here it lies within the valence band."]}, {"from_charge": "0", "to_charge": "−1", "above_valence_edge_in_hse06_ev": 4.37, "below_conduction_edge_in_hse06_ev": 1.56}, {"from_charge": "−1", "to_charge": "0", "above_valence_edge_in_hse06_ev": 1.47, "below_conduction_edge_in_hse06_ev": 4.47}, {"from_charge": "−1", "to_charge": "−2", "above_valence_edge_in_hse06_ev": 6.54, "below_conduction_edge_in_hse06_ev": -0.6, "notes_on_hse06": ["Here it lies within the conduction band."]}, {"from_charge": "−2", "to_charge": "−1", "above_valence_edge_in_hse06_ev": 2.53, "below_conduction_edge_in_hse06_ev": 3.4}], "u_by_charge_in_hse06_ev": {"0": 2.06, "−1": 1.89}, "states_in_hse06": [{"charge": "+2", "unpaired_electrons": 2, "carriers": "some trapped elsewhere in the film", "lowest_of_the_charges_tried_at_fermi_levels": "below 1.02 eV", "formation_energy_in_r2scan_ev": 4.86, "correction_included_in_hse06_ev": 0.19, "bonds_of_the_added_Cr": "O at 1.75, O at 1.77, O at 1.83, O at 1.89, O at 2.04 Å", "new_bonds_between_anions": ["O36–O52 at 1.46 Å"], "atoms_with_most_spin": [{"atom": "Cr108", "spin": 1.88}], "trapped_pairs": [{"what": "two holes, in a new bond", "mainly_on": [{"atom": "O36", "from_the_added_atom_angstrom": 5.5, "bonds": "O at 1.46, Hf at 2.21, Hf at 2.40 Å"}, {"atom": "O52", "from_the_added_atom_angstrom": 5.9, "bonds": "O at 1.46, Si at 1.71, Hf at 2.57 Å"}]}], "other_minima": [{"uncorrected_energy_over_this_in_hse06_ev": 0.59, "unpaired_electrons": 2}, {"uncorrected_energy_over_this_in_hse06_ev": 1.3, "unpaired_electrons": 0, "carriers": "on or beside the defect"}], "unpaired_electrons_tried_in_either_method": [0, 2], "starts": {"HSE06": 3, "r²SCAN": 18}, "largest_force_ev_per_angstrom": 0.011, "relaxed_positions_of_atoms_that_moved_over_0.15_angstrom": {"Hf2": [4.65, 9.75, 5.59], "Hf4": [5.33, 0.65, 3.99], "Hf11": [6.45, 10.89, 0.55], "Hf13": [5.43, 2.38, 0.6], "Hf14": [8.2, 11.72, 8.82], "Hf17": [9.11, 2.15, 4.84], "O18": [7.49, 10.82, 7.12], "O19": [0.53, 1.21, 8.5], "O20": [11.34, 3.64, 7.43], "O21": [1.29, 6.94, 9.74], "O22": [1.66, 2.36, 6.34], "O23": [0.78, 4.71, 5.41], "O24": [10.77, 7.81, 8.53], "O25": [3.54, 11.18, 4.14], "O26": [9.6, 3.4, 10.15], "O27": [8.93, 8.22, 10.47], "O28": [9.93, 1.19, 1.39], "O31": [4.62, 10.18, 7.75], "O32": [10.15, 5.16, 1.25], "O33": [5.62, 0.69, 1.76], "O34": [3.05, 0.68, 7.92], "O35": [2.34, 9.31, 2.78], "O36": [5.2, 0.64, 10.13], "O38": [7.27, 2.91, 0.2], "O42": [6.1, 8.54, 6.25], "O43": [0.59, 2.9, 1.41], "O45": [8.31, 8.22, 7.83], "O46": [6.81, 10.21, 9.74], "O47": [8.14, 11.93, 11.0], "O48": [3.05, 2.96, 0.33], "O50": [3.23, 7.28, 0.53], "O51": [4.9, 3.44, 9.75], "O52": [5.6, 0.66, 8.72], "O55": [1.71, 5.12, 0.67], "O56": [2.52, 9.42, 5.48], "O57": [8.86, 2.92, 6.7], "O60": [8.02, 1.96, 8.9], "O63": [4.53, 2.41, 4.16], "O64": [10.3, 0.61, 9.94], "O72": [10.2, 10.29, 0.8], "O74": [0.59, 10.67, 4.23], "O77": [0.22, 5.88, 3.1], "O83": [10.35, 7.83, 1.96], "O86": [7.32, 0.88, 4.53], "O88": [4.91, 0.18, 6.04], "O89": [3.83, 7.56, 6.46], "Si90": [9.43, 8.56, 8.97], "Si97": [4.47, 0.03, 7.6], "Si99": [2.16, 10.27, 4.05], "Si100": [0.34, 3.3, 6.04], "Si101": [1.89, 1.82, 7.83], "Si104": [7.97, 3.27, 9.84], "Si107": [2.31, 7.87, 6.06]}}, {"charge": "+1", "unpaired_electrons": 1, "carriers": "on or beside the defect", "formation_energy_in_r2scan_ev": 4.53, "correction_included_in_hse06_ev": 0.0, "bonds_of_the_added_Cr": "O at 1.71, O at 1.71, O at 1.74, O at 1.75, O at 2.06 Å", "atoms_with_most_spin": [{"atom": "Cr108", "spin": 1.0}], "other_minima": [{"uncorrected_energy_over_this_in_hse06_ev": -0.04, "unpaired_electrons": 3, "carriers": "some trapped elsewhere in the film"}, {"uncorrected_energy_over_this_in_hse06_ev": 1.09, "unpaired_electrons": 3, "carriers": "some trapped elsewhere in the film"}, {"uncorrected_energy_over_this_in_hse06_ev": 2.1, "unpaired_electrons": 1, "carriers": "some trapped elsewhere in the film"}], "unpaired_electrons_tried_in_either_method": [1, 3], "starts": {"HSE06": 4, "r²SCAN": 8}, "largest_force_ev_per_angstrom": 0.039, "relaxed_positions_of_atoms_that_moved_over_0.15_angstrom": {"O23": [0.68, 4.66, 5.29], "O24": [10.68, 7.81, 8.61], "O27": [8.85, 8.35, 10.51], "O45": [8.23, 8.2, 7.87], "O72": [10.14, 10.3, 0.79], "O75": [7.9, 9.87, 1.73], "O77": [0.15, 5.94, 3.04], "O83": [10.29, 7.85, 1.84], "Si90": [9.36, 8.64, 8.95], "Si94": [10.36, 6.26, 2.33], "Si102": [0.42, 6.09, 4.63]}}, {"charge": "0", "unpaired_electrons": 2, "carriers": "on or beside the defect", "lowest_of_the_charges_tried_at_fermi_levels": "above 1.02 eV and below 2.88 eV", "formation_energy_in_r2scan_ev": 5.1, "bonds_of_the_added_Cr": "O at 1.76, O at 1.76, O at 1.83, O at 1.85, O at 2.07 Å", "atoms_with_most_spin": [{"atom": "Cr108", "spin": 1.89}], "unpaired_electrons_tried_in_either_method": [0, 2], "starts": {"HSE06": 1, "r²SCAN": 9}, "largest_force_ev_per_angstrom": 0.032, "relaxed_positions_of_atoms_that_moved_over_0.15_angstrom": {"O23": [0.75, 4.67, 5.36], "O24": [10.68, 7.82, 8.54], "O27": [8.85, 8.3, 10.45], "O72": [10.21, 10.32, 0.73], "O77": [0.12, 5.83, 3.07], "O83": [10.32, 7.86, 1.96], "Si90": [9.35, 8.62, 8.95], "Si94": [10.34, 6.28, 2.37]}}, {"charge": "−1", "unpaired_electrons": 3, "carriers": "on or beside the defect", "lowest_of_the_charges_tried_at_fermi_levels": "above 2.88 eV and below 4.77 eV", "formation_energy_in_r2scan_ev": 7.57, "correction_included_in_hse06_ev": 0.36, "bonds_of_the_added_Cr": "O at 1.86, O at 1.88, O at 1.89, O at 2.04, O at 2.06 Å", "atoms_with_most_spin": [{"atom": "Cr108", "spin": 2.76}], "unpaired_electrons_tried_in_either_method": [1, 3], "starts": {"HSE06": 1, "r²SCAN": 16}, "largest_force_ev_per_angstrom": 0.022, "relaxed_positions_of_atoms_that_moved_over_0.15_angstrom": {"O24": [10.68, 7.82, 8.47], "O27": [8.79, 8.21, 10.38], "O83": [10.51, 7.71, 1.82], "Si94": [10.43, 6.22, 2.33]}}, {"charge": "−2", "unpaired_electrons": 4, "carriers": "on or beside the defect", "lowest_of_the_charges_tried_at_fermi_levels": "above 4.77 eV", "formation_energy_in_r2scan_ev": 11.78, "correction_included_in_hse06_ev": 1.01, "bonds_of_the_added_Cr": "O at 1.93, O at 1.93, O at 2.06, O at 2.07 Å", "atoms_with_most_spin": [{"atom": "Cr108", "spin": 3.7}], "unpaired_electrons_tried_in_either_method": [0, 2, 4], "starts": {"HSE06": 1, "r²SCAN": 20}, "largest_force_ev_per_angstrom": 0.038, "relaxed_positions_of_atoms_that_moved_over_0.15_angstrom": {"Hf2": [4.73, 9.88, 5.53], "Hf9": [6.49, 8.87, 8.23], "Hf15": [9.13, 7.34, 5.49], "O24": [10.66, 7.73, 8.64], "O27": [8.02, 8.13, 9.53], "O45": [8.5, 8.34, 7.17], "O46": [6.59, 10.39, 9.62], "O50": [3.19, 7.32, 0.45], "O65": [5.38, 7.44, 8.93], "O74": [0.7, 10.64, 4.25], "O75": [7.64, 10.14, 1.82], "O83": [10.64, 7.71, 1.89], "O84": [10.09, 9.6, 5.35], "Si90": [9.26, 8.53, 8.62], "Si94": [10.51, 6.22, 2.34], "Cr108": [9.26, 8.94, 1.33]}}]}